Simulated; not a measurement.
{"property": "XPS core-level shifts at a defect", "host": "hexagonal La₂O₃", "formula": "La2O3", "space_group": "P-3m1", "defect": "N on a site of O next to a vacancy of La", "symbol": "N_O–v_La(+2)", "charge": 2, "method": "Every value is calculated by DFT, and not measured, in the plane-wave PAW program VASP 6.6.1. The cell has 120 sites, on a lattice from r²SCAN in our DFT code, with one mean-value k-point, a cutoff of 410 eV and the PAW files La, N and O. The start is the lowest state of this charge in an earlier search of many sites, shapes and spins, in r²SCAN and HSE06. Its relaxation is in the meta-GGA r²SCAN, as a closed shell. That state's bonds, charges and core levels are used to choose at most three atoms, within 5.5 Å of the defect. On that structure, r²SCAN, the screened hybrid HSE06 and the GGA PBEsol give each one's binding energy as the difference of two total energies (ΔSCF), without and with a whole core hole. Its electron leaves the cell, the valence electrons relax, and the atoms and the other core electrons are held. The hole has no spin, and there is no spin–orbit coupling. Such an energy holds a constant of the PAW file, so only its shift is given, from a reference in the same supercell. Our own code aligns each cell with the perfect one by its far atoms' core levels, and takes out the potential of a charged defect's images, as Kumagai and Oba's point charges (Phys. Rev. B 89, 195205) in the crystal's calculated static permittivity. Bader charges are from critic2, with the smooth valence density summed in the whole density's basins, so they can differ from all-electron ones. The warm-ups start from neutral atoms' density, which in a charged cell draws a harmless warning from VASP's mixer (BRMIX).", "definitions": "A positive shift is to a higher binding energy. It's that between two peaks of one sample, with one Fermi level, in the limit of few defects. A defect that moves the Fermi level also moves all the peaks together, which isn't counted. A charged defect's own potential is counted, with no screening by free carriers or by a nearby defect of the other sign. The initial-state part is from the Kohn–Sham core level in the ground state, and the screening part is the rest, which is negative where the electrons screen the hole better than at the reference. The final state is the one that an SCF with a closed shell reached, and there are no satellites, widths or intensities. Few atoms lie beside a dilute defect, so a shift doesn't show that its peak could be seen. A small v is a vacancy.", "lab_check": "This method missed its lab check, whose mark was a mean miss of 25%. On 36 shifts of a host's atom with one or two known bonds changed, r²SCAN's mean miss was 0.63 eV, or 56% of the measured shifts' mean size (59% in HSE06 and 52% in PBEsol). Of the 34 that were measured at 0.3 eV or more, it gave 33 the right sign and 1 almost no shift, but it gave the smaller shift of Si–H in silicon the wrong sign. All are lines of O, C, Si, Ge or As, so no metal's line was checked, and none was measured at a lone defect in a bulk crystal. They are of the same bond at a surface, at an interface or in a film, where its strain, screening and charge differ. Our shift was too large in 13 of the 14 where our defect was charged (mostly O–H), and too small in 15 of the 22 where it was neutral. On 6 shifts between two forms of a guest, mostly in heavily doped or implanted samples, r²SCAN's mean miss was 2.55 eV (89%), with every sign right. Most of that miss is from two shifts in SiO₂ between forms of opposite charge, which it made about 2.5 times too large.", "known_error": "In our tests in r²SCAN, a cell about twice as large moved 35 shifts at 16 charged defects by a mean 0.02 eV (1.5% of their mean size) and at most 0.08, and 12 shifts at 6 neutral ones by a mean 0.04 eV (6%) and at most 0.15, at a deep defect in silicon. A cutoff of 600 eV with harder PAW files for the light elements moved 20 shifts by a mean 0.01 eV (0.7%). Like atoms' core levels in the perfect cells differ by up to 0.04 eV, and mostly by under 0.01, so a shift of under 0.1 eV means little. Searching 61 defects again, with three times the random moves, found a lower state at 7 of their 183 stable charges (4%).", "lines": [{"line": "N 1s", "atom": "N1", "which": "the defect's own N", "neighbours_in_r²SCAN": "2 O at 1.26 to 1.28 Å and 1 La at 3.19 Å", "Bader_charge_in_r²SCAN_e": 0.57, "against": "the line of N_O(-1) in the same crystal", "no_value": {"r²SCAN": "With the core hole, the electrons didn't pass our tests of convergence."}}, {"line": "O 1s", "atom": "O2", "which": "the O whose bonds the defect changes most, or one of several such, which is on or near a site of its own, 1.3 Å from the nearest part of the defect", "neighbours_in_r²SCAN": "1 N at 1.26 Å and 3 La at 2.80 to 2.88 Å", "Bader_charge_in_r²SCAN_e": -0.7, "against": "the line of O on the same kind of site in the perfect crystal", "no_value": {"r²SCAN": "With the core hole, the electrons didn't pass our tests of convergence."}}, {"line": "O 1s", "atom": "O6", "which": "of the O at and around the defect, the one with the largest negative initial-state shift, which is on or near a site of its own, 2.5 Å from the nearest part of the defect", "neighbours_in_r²SCAN": "3 La at 2.28 to 2.32 Å", "Bader_charge_in_r²SCAN_e": -1.32, "against": "the line of O on the same kind of site in the perfect crystal", "shift_eV": {"r²SCAN": -0.3, "HSE06": -0.35, "PBEsol": -0.31}, "shift_from_the_mean_line_of_all_its_sites_eV": {"r²SCAN": -0.17, "HSE06": -0.22, "PBEsol": -0.18}, "agreement_between_methods": "The three methods agree on the sign. They span 0.05 eV, or 16% of their mean size.", "parts_in_r²SCAN_eV": {"initial_state": -0.27, "screening": -0.03}, "alignment_and_images_included_in_r²SCAN_eV": 0.01, "reference_sites_in_r²SCAN": [{"share": 0.33, "neighbours": "6 La at 2.73 Å", "Bader_charge_e": -1.44, "shift_from_the_mean_eV": -0.26}, {"is_this_atom's": true, "share": 0.67, "neighbours": "4 La at 2.37 to 2.45 Å", "Bader_charge_e": -1.36, "shift_from_the_mean_eV": 0.13}]}], "structure_in_r²SCAN": {"shape": "One N lies between the sites, with 2 O at 1.26 to 1.28 Å and 1 La at 3.19 Å. A 7-fold site of La is empty, 1.19 Å from the N. A 4-fold site of O is empty, 2.11 Å from the N. The two empty sites are 2.37 Å apart. The empty site of O is of kind 2 of 2, which has 4 La at 2.37 to 2.45 Å in the perfect crystal.", "largest_force_eV_per_Å": 0.03, "triplet_above_the_closed_shell_at_this_structure_and_k_point_eV": 2.06, "nearest_and_most_shifted_atoms": {"columns": "atom, x, y and z (Å from the defect's middle), Bader charge (e), and initial-state shift (eV; La 3d, N 1s and O 1s) from its own site in the perfect crystal, or for one of the defect's own atoms from its reference", "rows": ["N1 0.489 -0.552 0.367 +0.57 +8.47", "O2 1.167 -1.580 0.098 -0.70 +3.93", "O3 -0.139 -0.644 1.483 -0.76 +3.81", "La4 1.846 2.518 -0.605 +2.09 +0.24", "La5 -2.337 2.561 -0.590 +2.08 +0.16", "O6 -2.343 -2.080 0.260 -1.32 -0.27", "O7 1.561 2.431 1.803 -1.38 +0.29", "O8 -2.046 2.451 1.820 -1.38 +0.27", "O9 -0.249 3.300 -1.774 -1.43 +0.34", "La10 -0.253 1.525 2.983 +2.06 +0.22", "O11 -2.451 0.497 -2.076 -1.41 -0.08", "O12 -0.186 -3.461 -2.074 -1.40 -0.13", "O13 2.065 0.440 -2.071 -1.40 -0.14", "La14 1.799 -2.058 2.854 +2.07 +0.28", "La15 3.754 -0.767 -0.601 +2.10 +0.20", "O16 3.564 -0.927 1.818 -1.37 +0.25", "La17 -2.187 -1.977 -3.416 +2.12 +0.35", "O18 1.648 0.190 4.036 -1.43 +0.35", "La19 1.671 -4.339 -0.565 +2.10 +0.32", "O20 -0.243 3.652 4.099 -1.42 +0.40", "O21 3.613 -3.065 4.060 -1.41 +0.37"]}, "references": {"N_O(-1)": "One N lies on a 4-fold site of O, with 4 La at 2.33 to 2.39 Å and 3 O at 2.96 to 2.97 Å. The site of O that holds N is of kind 2 of 2, which has 4 La at 2.37 to 2.45 Å in the perfect crystal."}, "primitive_cell_Å": ["3.9352 0.0000 0.0000", "-1.9676 3.4080 0.0000", "0.0000 0.0000 6.1270"], "supercell_matrix": [[2, 4, 0], [2, -2, 0], [-1, -2, -2]], "nearest_image_Å": 13.6}, "run_times": ["r²SCAN relaxation in VASP, with core levels and a triplet's single point, 2 runs (119 to 120 atoms): 3,384 to 8,034 s each on 16 vCPUs (AMD EPYC).", "r²SCAN relaxation of the perfect cell in VASP, with core levels (120 atoms): 1,021 s on 16 vCPUs (AMD EPYC).", "r²SCAN single point in VASP, and its Bader charges in critic2, 3 runs (119 to 120 atoms): 481 to 1,434 s each on 16 vCPUs (AMD EPYC).", "r²SCAN single points without a core hole and with each, in VASP, from a semilocal warm-up, 3 runs (119 to 120 atoms): 2,306 to 8,525 s each on 16 vCPUs (AMD EPYC).", "HSE06 single point without a core hole, in VASP, from a semilocal warm-up, 2 runs (119 to 120 atoms): 1,127 to 1,659 s each on 16 vCPUs (AMD EPYC, Intel Xeon).", "HSE06 single point with a core hole, in VASP, from a semilocal warm-up, 3 runs (119 to 120 atoms): 1,027 to 1,683 s each on 16 vCPUs (AMD EPYC, Intel Xeon).", "PBEsol single points without a core hole and with each, in VASP, from a semilocal warm-up, 2 runs (119 to 120 atoms): 1,007 to 1,077 s each on 16 vCPUs (AMD EPYC).", "PBEsol single point without a core hole, in VASP, from a semilocal warm-up (120 atoms): 292 s on 16 vCPUs (AMD EPYC)."]}